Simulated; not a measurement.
{"formula": "HgBeS2", "space_group": "I-42d", "property": "point defect", "of": {"defect": "interstitial Be"}, "method": {"name": "r²SCAN supercell at one k-point, searched from several starting structures in PBEsol, corrected for its size, and set against HSE06's band edges", "program": "VASP 6.6.1, with our DFT code for the band edges and the permittivity, and pydefect 0.10.1 for the correction"}, "notes": ["Charges from +2 to 0 were calculated, in a supercell of 48 atoms whose images lie 10.1 Å apart. There, at one mean-value k-point, away from Γ, VASP relaxed seven defect structures with PBEsol, and then, with r²SCAN, the best at each charge that the defect held. A relaxation stops, often at its first step in the second functional, once it is predicted to gain under 4 meV more in the first or 8 meV in the second, and that gain is counted. One that runs out of steps may have up to 50 meV left. The size correction (after Kumagai and Oba) uses a static permittivity of 12.8 to 19.1 by axis.", "Only its likeliest places were calculated, so a lower one may have been missed. Only the nearest neighbours are listed, so longer bonds may be left out. HSE06 often makes so wide a gap too narrow, by a few tenths of an eV or, in the widest, by over 2 eV, so levels may lie further from one edge or both than is given, and one just inside the true gap may be missed. The edges' error also passes into the formation energies of charged states, and of those with a shallow or localised carrier.", "The remaining notes are on the crystal's structure and ground state.", "The gap in r²SCAN is typically 20 to 30% too narrow, by our tests."], "caution": "Some of these results are doubtful; see the notes after them.", "values": {"host_band_gap_eV": 2.5, "stable_charges": null, "transition_levels": [{"charges": "+2/+1", "above_valence_band_eV": null, "below_conduction_band_eV": null}, {"charges": "+1/0", "above_valence_band_eV": null, "below_conduction_band_eV": null}], "formation_energy_with_fermi_level_at_valence_band_top_eV": {"+2": -0.3, "+1": null, "0": 4.0}, "formation_energy_with_fermi_level_in_mid_gap_eV": null, "growth_for_these_energies": {"favours_the_defect": "most", "chemical_potentials_from_elements_at_0_K_eV": {"Be": -1.96}, "in_equilibrium_with": ["the phases into which the crystal would decompose, in its place", "elemental Hg", "solid BeS from the Materials Project", "solid HgS from the Materials Project"]}, "opposite_growth": {"chemical_potentials_from_elements_at_0_K_eV": {"Be": -2.44}, "in_equilibrium_with": ["the phases into which the crystal would decompose, in its place", "elemental S", "solid BeS from the Materials Project"], "adds_to_formation_energy_eV": 0.48}, "unpaired_electrons": {"+2": 0, "+1": 1, "0": 0}}, "structure": {"cell": {"a": 5.481, "c": 10.228}, "sites": [["Hg", "4a", 0, 0, 0], ["Be", "4b", 0, 0, 0.5], ["S", "8d", 0.3182, 0.25, 0.125]], "relaxed_in": "r²SCAN", "starting_structure": "a calculated one from the Alexandria database"}, "ground_state": {"method": "r²SCAN", "program": "our DFT code", "energy_above_hull_meV_per_atom": 45, "magnetic_order": "none"}, "notes_on_the_results": {"notes": ["Aligned by the mean electrostatic potential, HSE06's valence-band top lies 0.40 eV below r²SCAN's, and its conduction-band bottom 0.18 eV above r²SCAN's, whose gap is 1.91 eV with the supercell's settings. These values leave out spin–orbit coupling, which hardly changes the ground state's gap. Unless it is said below, a deep level stays put while those edges move, so its depth changes by that edge's shift.", "The charges' crossing (+2/0) lies 2.15 eV above the valence-band top.", "At a charge of +2, it has 3 S at 2.03 Å. At a charge of 0, it has 3 S at 2.17 to 2.21 Å, 1 Hg at 2.24 Å and 1 Be at 2.64 Å. At a charge of +1 the defect has the localised electron. 34% of its orbital is on one Hg, with 48% in all on four S nearby. The Hg's 4 bonds to S, of 2.41 to 2.88 Å, lengthen by between 0.11 and 0.22 Å. Farther out, one Be at 2.84 Å moves most, by 0.39 Å inwards.", "These energies put the crystal 45 meV per atom above its competing phases of other formulas, so it is taken as level with them, which narrows the chemical potentials' range or fixes them. From its element at 0 K, whatever else that would form, it costs 1.96 eV less.", "The following capture's numbers are only for information, and aren't settled, since the energy of one of its two charges isn't. At a charge of +1 the defect can capture a hole from the valence-band top, which frees 1.99 eV. The atoms then move, by 6.0 amu^½ Å in mass-weighted distance, and give 0.91 eV to phonons, so the emission peaks at 1.08 eV. Of that relaxation, 0.18 eV is the correction for the cell's size, mostly for the ions' polarisation beyond it. The motion and its forces are only those within the cell. By the forces that set off that motion, the phonons' mean energy is 36 meV, and so the Huang–Rhys factor is 25. That makes the band 0.43 eV wide at half its height in the cold, and 0.55 eV at 300 K. The two states' parabolas cross 0.32 eV up, which is the classical barrier to capture without light. Any error in HSE06's gap passes into these energies.", "No run was made at a negative charge, since the search stops where PBEsol shows no level of the defect's own for more electrons, so such a state isn't ruled out.", "At a charge of +1 the electron is loosely trapped. In our tests such ones came out up to 1.1 eV deeper than in HSE06, so that charge's energy and levels aren't settled. That charge may be the lowest in mid-gap, so the energy there isn't settled.", "These numbers aren't settled, and are only for information. The charges that came out stable are +2, +1 and 0. With the Fermi level at the valence-band top, the formation energy came out at 1.69 eV at a charge of +1. A localised carrier's energy is from an orbital of the distorted cell without it, and moves with its band edge from r²SCAN to HSE06. Counted from the valence-band top, the runs put the level (+2/+1) at 1.99 eV and the level (+1/0) at 2.31 eV. In mid-gap the formation energy came out at 2.20 eV.", "With the Fermi level less than 0.15 eV above the valence-band top its energy is below zero, so it would form until it had pushed the Fermi level back."], "on_the_method": {"known_error": "This sort of defect wasn't checked systematically, but donors' levels deeper than 0.1 eV were 0.4 eV from measured ones on average, and anion vacancies' 0.6 eV; formation energies were 0.5 eV off for Schottky and Frenkel pairs, nearly all in halides, and a like calculation of neutral oxygen vacancies was 0.8 eV off."}}, "run_times": {"this_property": ["Our DFT code, r²SCAN single point (8 atoms, 75 k-points): 5 s on 4 vCPUs (Intel Xeon).", "Our DFT code, HSE06 single point with band energies (8 atoms, 75 k-points, bands at 1 k-point): 31 s on 16 vCPUs (Intel Xeon).", "Our DFT code, r²SCAN single point with band energies (8 atoms, 147 k-points, bands at 4 k-points): 4 s on 4 vCPUs (AMD EPYC 9R45).", "Our DFT code, r²SCAN DFPT Γ-point phonons, permittivity and Born charges with their ground state (8 atoms, 5×5×5 k-mesh, further k-points of its own for the field's response): 23 s on 16 vCPUs (AMD EPYC).", "Our DFT code, r²SCAN DFPT Γ-point phonons with their ground state (8 atoms, 432 k-points): 28 s on 16 vCPUs (AMD EPYC).", "pydefect, finite-size charge corrections, 13 runs: 1 to 3 s each on 4 vCPUs, summing to 30 s.", "Its runs, timed or not, include those on the perfect crystal, and any on an element, but not those behind its hull of competing phases."]}}